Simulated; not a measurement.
{"formula": "TlMnSn2Cl8", "space_group": "P-1", "property": "electric field gradients and quadrupole couplings", "method": {"name": "r²SCAN+U+rVV10 (U = 1.7 eV on Mn)", "program": "dft", "known_error": "In our tests on 74 crystals, none a known magnet or with a U, 83 quadrupole couplings lay typically 10% from the measured ones, but small ones can be far off, and in four salts with nearly degenerate d orbitals Fe's Mössbauer splittings were mostly 1.6 to 3 times too large."}, "notes": ["The gradients are for atoms at rest. Vzz is the tensor's principal value of largest size. A coupling is the size of eQVzz/h, for the isotope's tabulated quadrupole moment Q (Stone, IAEA, INDC(NDS)-0833, 2021). A site's number counts its element's sites in the structure's order.", "Spin–orbit coupling is left out, which can move the gradients at and beside Tl and Sn. In our tests it moved some heavy elements' by next to nothing, and Bi's in Bi₂Se₃ by over half.", "We haven't compared a gradient at Tl with measurement, so the known error doesn't cover it.", "The gradients are those of the magnetic state, whose order, uneven filling of the orbitals or slight distortion can give a site a gradient or an asymmetry that the structure's symmetry forbids. Where it makes a site's atoms differ, the largest is given. An NQR line leaves out the hyperfine field of that order, which would split it.", "The remaining notes are on the crystal's structure and ground state.", "In our tests on five chlorides and bromides, the gap in r²SCAN with a U was up to 1.5 eV too narrow.", "r²SCAN+U+rVV10 can choose the wrong magnetic order, or give one to a crystal that really has none."], "caution": "Some of these results are doubtful; see the notes after them.", "values": {"sites": {"Tl": {"Vzz_1e21_V_per_m2": 8.19, "asymmetry": 0.09}, "Mn": {"Vzz_1e21_V_per_m2": -0.77, "asymmetry": 0.9, "isotope": "55Mn", "quadrupole_coupling_size_MHz": 6.18, "highest_NQR_line_MHz": 1.66}, "Sn": {"Vzz_1e21_V_per_m2": -13.2, "asymmetry": 0.64}, "Cl1": {"Vzz_1e21_V_per_m2": 12.6, "asymmetry": 0.36, "Vzz_axis": "towards a neighbouring Mn", "isotope": "35Cl", "quadrupole_coupling_size_MHz": 24.9, "highest_NQR_line_MHz": 12.7}, "Cl2": {"Vzz_1e21_V_per_m2": 16.4, "asymmetry": 0.24, "Vzz_axis": "towards a neighbouring Mn", "isotope": "35Cl", "quadrupole_coupling_size_MHz": 32.5, "highest_NQR_line_MHz": 16.4}, "Cl3": {"Vzz_1e21_V_per_m2": 7.91, "asymmetry": 0.64, "Vzz_axis": "at 32° to its shortest bond (to Sn)", "isotope": "35Cl", "quadrupole_coupling_size_MHz": 15.6, "highest_NQR_line_MHz": 8.33}, "Cl4": {"Vzz_1e21_V_per_m2": 9.99, "asymmetry": 0.71, "Vzz_axis": "towards a neighbouring Sn", "isotope": "35Cl", "quadrupole_coupling_size_MHz": 19.7, "highest_NQR_line_MHz": 10.7}}}, "structure": {"cell": {"a": 6.442, "b": 6.36, "c": 8.292, "alpha": 85.69, "beta": 71.48, "gamma": 85.21}, "sites": [["Tl", "1a", 0, 0, 0], ["Mn", "1b", 0, 0, 0.5], ["Sn", "2i", 0.391, 0.4482, 0.265], ["Cl", "2i", 0.0852, 0.276, 0.6239], ["Cl", "2i", 0.2087, 0.7752, 0.6265], ["Cl", "2i", 0.2434, 0.5293, 0.0032], ["Cl", "2i", 0.3554, 0.0588, 0.2226]], "relaxed_in": "r²SCAN+U+rVV10 (U = 1.7 eV on Mn)", "starting_structure": "a calculated one from the Alexandria database"}, "ground_state": {"method": "r²SCAN+U+rVV10", "program": "dft", "energy_above_hull_meV_per_atom": 122, "magnetic_order": "ferromagnetic", "kind_of_order_is_decided_in_this_method": false}, "notes_on_the_results": {"notes": ["By Löwdin's projections, Cl1's p orbital along the axis of Vzz holds 1.69 electrons, and the two across it 1.88 each on average; Cl2's p orbital along the axis of Vzz holds 1.66 electrons, and the two across it 1.91 each on average; Cl4's p orbital along the axis of Vzz holds 1.69 electrons, and the two across it 1.89 each on average. These counts move charge from anions to cations, so they compare only between sites with like neighbours, and to about 0.03 electron. In our tests such counts followed large changes of a gradient, but not always those of about 10%.", "Where the asymmetry is near 1, Vzz's sign and axis say little.", "The remaining notes are on the crystal's structure and ground state.", "The crystal's relaxation moved far from the starting structure.", "The magnetic order is undecided, since the lowest states are too close to rank with confidence.", "The gap depends on the order: in r²SCAN+U+rVV10 and on the same k-points, another state, with opposed spins and no net moment, has a gap that is 0.06 eV wider.", "The electrons with a U may settle in several states, and this is the lowest that a search found in this cell."]}, "run_times": {"this_property": ["r²SCAN+U+rVV10 single point with electric field gradients (12 atoms, 120 k-points, spin-polarised): 22 s on 16 vCPUs (AMD EPYC).", "r²SCAN+U+rVV10 single point (12 atoms, 120 k-points, spin-polarised): 25 s on 16 vCPUs (AMD EPYC).", "Together these used 13 vCPU-minutes."]}}